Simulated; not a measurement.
{"formula": "K6Tl3Cl14", "space_group": "P3", "property": "altermagnetism and spin splitting", "method": {"name": "r²SCAN+rVV10", "program": "dft", "known_error": "Its classing of a given order agreed with a second analysis for all 137 antiferromagnets in our tests, so it is as sure as the calculated order and structure."}, "notes": ["These values belong to the calculated collinear order, which may well not be the real one, and another order would have others.", "The values leave out spin–orbit coupling.", "The remaining notes are on the crystal's structure and ground state.", "r²SCAN+rVV10 can choose the wrong magnetic order, or give one to a crystal that really has none."], "caution": "The crystal's structure or ground state is in some doubt; see the notes after the results.", "values": {"is_altermagnet": false, "largest_spin_moment_within_a_sphere_μB": 0.21}, "structure": {"cell": {"a": 10.669, "c": 6.848}, "sites": [["K", "3d", 0.0291, 0.4969, 0], ["K", "3d", 0.2881, 0.1648, 0.4424], ["Tl", "1a", 0, 0, 0.0187], ["Tl", "1b", "1/3", "2/3", 0.5523], ["Tl", "1c", "2/3", "1/3", 0.6532], ["Cl", "1a", 0, 0, 0.6323], ["Cl", "1b", "1/3", "2/3", 0.1945], ["Cl", "3d", 0.1192, 0.2672, 0.1784], ["Cl", "3d", 0.2013, 0.7769, 0.6992], ["Cl", "3d", 0.4321, 0.2267, 0.866], ["Cl", "3d", 0.5373, 0.0987, 0.4356]], "relaxed_in": "r²SCAN+rVV10", "starting_structure": "a calculated one from the Alexandria database"}, "ground_state": {"method": "r²SCAN+rVV10", "program": "dft", "energy_above_hull_meV_per_atom": 49, "magnetic_order": "antiferromagnetic", "kind_of_order_is_decided_in_this_method": false}, "notes_on_the_results": {"notes": ["In the calculated order, spins are parallel out to 2.71 Å, and opposed in all of the Cl1–Cl3 pairs at 3.97 Å and in all of the Cl1–Tl1 pairs at 4.20 Å. An element's sites are numbered as they come in the structure. The real crystal's pattern can be another.", "It isn't an altermagnet, since a translation takes one spin's atoms to the other's, which makes the two spins' bands the same at every k-point. None of the orders that were searched is one.", "The remaining notes are on the crystal's structure and ground state.", "The magnetic order is undecided, since the lowest states are too close to rank with confidence.", "The gap depends on the order: in r²SCAN+rVV10 and on the same k-points, another state, with a net moment of 1.0 μB per formula unit, has a gap that is 0.17 eV narrower.", "The ground state's band edges weren't searched for again with spin–orbit coupling, so its gap with that may be too wide.", "Where a spin is spread over several atoms, as here, the gap in r²SCAN+rVV10 was typically about half of HSE06's in our tests.", "By the formula's charges, its Tl has a partly filled s shell, so in the real crystal those ions may split into two valences, and have no moments. In our tests the lowest forms of BaBiO₃, SrBiO₃ and BiO₂ had two Bi sites and no moments."]}}